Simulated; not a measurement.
{"formula": "La2MgRh5B2", "space_group": "P4/mbm", "property": "plasma frequency and Fermi velocity", "method": {"name": "r²SCAN", "program": "The DFT code and BoltzTraP2 26.3.1", "known_error": "In our tests on 28 metals, its plasma frequencies missed the measured ones by 13% in the median and were mostly too high, most of all in the magnets Fe and FeSn, at 1.7 and 2.6 times the measured."}, "notes": ["BoltzTraP2 interpolated the bands from 190 irreducible k-points. The sums over the Fermi surface are at 300 K, without spin–orbit coupling. The plasma frequency is Drude's, unscreened. All electrons are taken to have one mean free path λ, which isn't calculated. Correlations that make electrons heavier are left out."], "structure": {"cell": {"a": 9.882, "c": 3.215}, "sites": [["La", "4g", 0.1775, 0.6775, 0], ["Mg", "2a", 0, 0, 0], ["Rh", "2c", 0, 0.5, 0.5], ["Rh", "8j", 0.0699, 0.2314, 0.5], ["B", "4g", 0.3798, 0.8798, 0]], "relaxed_in": "r²SCAN", "starting_structure": "a calculated one from the Alexandria database"}, "values": {"plasma_frequency_eV": 3.85, "rms_fermi_velocity_1e5_m_per_s": 5.09, "resistivity_times_mean_free_path_1e-16_ohm_m2": 18.1, "lowest_plasma_frequency_eV": 3.2, "highest_plasma_frequency_eV": 4.9, "resistivity_times_mean_free_path_along_best_axis_1e-16_ohm_m2": 11.0, "resistivity_times_mean_free_path_along_worst_axis_1e-16_ohm_m2": 26.8}, "ground_state": {"method": "r²SCAN", "program": "dft", "energy_above_hull_meV_per_atom": 55, "magnetic_order": "none"}, "notes_on_the_results": {"notes": ["The plasma frequency is 3.20 eV in the ab plane and 4.90 along c, with a root mean square of 3.85. On their own k-mesh, these sums have 0.34 states per eV and atom at the Fermi level.", "The resistivity times λ is 26.8 × 10⁻¹⁶ Ω m² in the ab plane and 11.0 along c, with a harmonic mean of 18.1."]}, "run_times": {"this_property": ["r²SCAN single point with band energies, 5 runs (20 atoms, 144 k-points): from 21 s (bands at 36 k-points) to 72 s (bands at 320 k-points) on 16 vCPUs, summing to 3.5 min.", "BoltzTraP2, band interpolation and Boltzmann transport, 3 runs (20 atoms): from 5 s (12 bands, 36 irreducible k-points) to 7 s (14 bands, 84 irreducible k-points) on 4 vCPUs (Intel Xeon), summing to 18 s.", "Together these used 57 vCPU-minutes."]}}